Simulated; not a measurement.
{"material": "Fm-3m Ag(111) on P6₃/mmc Ti₃Al(0001)", "family": "joints between two conductors", "design": {"substrate": "Ti3Al", "film": "Ag", "fit": 1}, "method": "One abrupt interface between two stoichiometric slabs in vacuum, at 0 K, with the film strained to the substrate. Indices are on the axes of each space group's standard setting. Each crystal was relaxed beforehand in r²SCAN+rVV10 in VASP. The learned potential PET-MAD ranked its faces and endings, and with D3 chose the arrangement, and but for magnetic metals and some other magnets set the film's thinning and inner displacements and each slab's far face, which DFT holds as they are. r²SCAN+rVV10 in our DFT code (PAW, 480 eV, dipole correction) relaxed up to 6 Å on each side of the interface, and the same atoms of each slab alone, for up to three pairs of endings. The values are those of the pair with the highest work of separation less the cost of its two cuts, which is the potential's less what the bare slabs gain in DFT.", "check_against_measurements": {"summary": "The works were compared with published values for 30 pairs. The 6 pairs of solid elements, whose values rest on estimated surface energies, were 0.27 J/m² off (root mean square), but the 24 of a metal on a carbide, nitride or boride, mostly measured as liquid drops and then raised by 28% (the median by which the solid metals' calculated surface energies exceed their liquids' measured surface tensions), were 1.3 J/m² too high on average, and their differences hardly beat predicting none (1.15 against 1.26 J/m²). The work functions of 41 faces, nearly all of elements, were 0.31 eV off, and 0.11 eV too low on average. Works between other compounds, and the distance, are unchecked. About a fifth of the library was added after this comparison: most of its magnets, ordered alloys and semimetals, every crystal of over 24 atoms, and those with Pr, Nd or a noble gas.", "properties": {"work of separation": {"bar": "missed, with an error in a change of 1.18 J/m², against a bar of 0.45 and 1.44 for predicting no change", "least_change_taken_as_resolved": "1.45 J/m²"}, "contact potential": {"bar": "missed, with an error in a change of 0.41 eV, against a bar of 0.30 and 0.82 for predicting no change", "least_change_taken_as_resolved": "0.45 eV"}}}, "warnings": ["Nothing tests how far the two crystals would react in time, or whether this interface could be grown. Other faces, endings or oxygen contents can give very different values."], "substrate": {"formula": "Ti3Al", "space_group": "P6_3/mmc", "lattice_lengths_A": [5.74, 5.74, 4.624], "face": "(0001)", "cells_in_the_ending": 1, "outer_planes_before_relaxing": "Ti₃Al, Ti₃Al at 2.3 Å", "on_the_relaxed_bare_face": "each element's outermost atom lies at a depth of 0.0 Å for Al and 0.1 Å for Ti", "bare_work_function_eV": 4.36}, "film": {"formula": "Ag", "space_group": "Fm-3m", "lattice_lengths_A": [4.083, 4.083, 4.083], "face": "(111)", "cells_in_the_ending": 1, "outer_planes_before_relaxing": "Ag, Ag at 2.4 Å", "note": "The lattice lengths are the unstrained crystal's, and the bare levels the strained film's.", "bare_work_function_eV": 4.54}, "fit": "4 cells of Ag(111) on 1 of Ti₃Al(0001), with [1-10] along [11-20], in 28.5 Å² and 40 atoms; the film is strained by −0.6% and −0.6% in the plane and +0.6% along its normal", "values": {"work_of_separation_J_per_m2": 3.18, "shortest_distance_across_A": 2.8, "contact_potential_eV": 0.19}, "standard_errors": {}, "definitions": {"work_of_separation_J_per_m2": "The energy to part the interface into two relaxed slabs, with the film still strained.", "shortest_distance_across_A": "The shortest distance between an atom of the substrate and one of the film.", "contact_potential_eV": "The film's work function less the substrate's, on the bare faces that join."}, "search": ["the learned potential PET-MAD, with D3's dispersion, relaxed 32 placings, and has a work of separation of 3.37 J/m² for this one", "Ti₃Al ends, before relaxing and in one cell of its face, in Ti₃Al, Ti₃Al at 2.3 Å"], "other_endings": [], "bonding": "shortest distance across 2.80 Å (Ag–Al, the film's atom first); contacts within 1.17 times their covalent radii and 0.7 Å of both atoms' shortest: Ag–Al 10.5 per nm² at 2.80–2.81 Å, Ag–Ti 31.5 per nm² at 2.87–2.91 Å", "structure": {"cell_A": [[5.74, 0.0, 0.0], [-2.87, 4.971, 0.0], [0.0, 0.0, 34.56]], "symbols": "Ti Ti Ti Al Ti Ti Ti Al Ti Ti Ti Al Ti Ti Ti Al Ti Ti Ti Al Ag Ag Ag Ag Ag Ag Ag Ag Ag Ag Ag Ag Ag Ag Ag Ag Ag Ag Ag Ag", "substrate_atoms": 20, "positions_from_the_learned_potential_A": [[1.52, 0.87, 6.85], [2.87, 3.21, 6.85], [4.21, 0.88, 6.85], [-0.0, 3.31, 6.75], [1.42, 4.13, 9.08], [0.0, 1.68, 9.08], [-1.41, 4.13, 9.08], [2.87, 1.66, 9.13], [1.46, 0.85, 11.42], [2.87, 3.28, 11.42], [4.28, 0.85, 11.42], [-0.0, 3.31, 11.42], [1.41, 4.12, 13.74], [0.0, 1.69, 13.74], [-1.41, 4.13, 13.74], [2.87, 1.66, 13.71], [1.46, 0.85, 15.96], [2.87, 3.28, 15.96], [4.28, 0.84, 15.96], [-0.0, 3.32, 16.02], [0.0, 1.65, 27.81], [4.31, 2.47, 25.44], [4.31, 0.82, 23.08], [0.0, 1.65, 20.72], [-1.43, 2.49, 18.32], [2.87, 1.65, 27.81], [1.44, 2.47, 25.44], [1.44, 0.82, 23.08], [2.87, 1.65, 20.7], [1.44, 2.49, 18.33], [-1.43, 4.13, 27.81], [2.87, 4.96, 25.44], [2.87, 3.31, 23.08], [-1.43, 4.13, 20.72], [-2.87, 4.97, 18.37], [1.44, 4.13, 27.81], [0.0, 4.96, 25.44], [0.0, 3.31, 23.08], [1.43, 4.13, 20.72], [0.0, 4.97, 18.32]], "relaxed_positions_A": [[1.52, 0.87, 6.85], [2.87, 3.21, 6.85], [4.21, 0.88, 6.85], [-0.0, 3.31, 6.75], [1.42, 4.13, 9.08], [0.0, 1.68, 9.08], [-1.41, 4.13, 9.08], [2.87, 1.66, 9.13], [1.46, 0.85, 11.42], [2.87, 3.28, 11.42], [4.28, 0.85, 11.42], [0.0, 3.31, 11.42], [1.41, 4.13, 13.76], [-0.0, 1.69, 13.76], [-1.41, 4.13, 13.76], [2.87, 1.66, 13.71], [1.46, 0.84, 15.96], [2.87, 3.28, 15.96], [4.29, 0.84, 15.96], [0.0, 3.31, 16.06], [-0.01, 1.66, 27.8], [4.29, 2.49, 25.43], [4.29, 0.83, 23.07], [-0.0, 1.66, 20.72], [-1.43, 2.48, 18.31], [2.86, 1.66, 27.8], [1.42, 2.49, 25.43], [1.42, 0.83, 23.07], [2.87, 1.66, 20.7], [1.44, 2.48, 18.32], [-1.45, 4.15, 27.8], [2.86, 4.97, 25.43], [2.86, 3.32, 23.07], [-1.44, 4.14, 20.72], [-2.86, 4.97, 18.34], [1.42, 4.15, 27.8], [-0.01, 4.97, 25.43], [-0.01, 3.32, 23.07], [1.43, 4.14, 20.72], [0.0, 4.97, 18.31]], "largest_force_eV_per_A": 0.029}, "run_times": ["structure search with the learned potential PET-MAD and D3 (40 atoms): 104 s on 16 vCPUs (AMD EPYC).", "r²SCAN+rVV10 relaxation of a slab in our DFT code, 3 runs (20 to 40 atoms): 23 to 57 s each on 16 vCPUs (AMD EPYC, Intel Xeon).", "r²SCAN+rVV10 single point of a slab in our DFT code, 3 runs (20 to 40 atoms): 22 to 210 s each on 16 vCPUs (AMD EPYC)."]}